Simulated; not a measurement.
{"formula": "PbTeO3", "space_group": "P4_1", "property": "surface energy and band edges", "of": {"face": "(1 0 2)", "terminations": ["O, with O at 0.68 Å, PbTe2 (out of Pb2Te2) at 0.87 Å and O at 1.07 Å beneath it as cut", "Pb (out of Pb2Te2), with O at 0.34 Å, O at 0.72 Å and O at 1.71 Å beneath it as cut"]}, "method": {"name": "r²SCAN on a slab", "program": "dft"}, "notes": ["The cut isn't flat, but goes round some atoms.", "The cut breaks 7.0 Pb–O (2.25 to 2.65 Å) bonds per nm², besides 4.6 Pb–O (2.69 to 2.73 Å) contacts, for the two new faces together.", "The slab's two sides differ, so its energy and stress are their means, and any pair of numbers is in the order of the terminations.", "The slab is bare and stoichiometric. A learned potential (PET-OMat) chose its cut.", "The values leave out spin–orbit coupling.", "The remaining notes are on the crystal's structure and ground state.", "The gap in r²SCAN is typically 20 to 30% too narrow, by our tests.", "With spin–orbit coupling a gap in r²SCAN is usually too narrow, so it needn't be nearer the real one than the gap without."], "caution": "Some of these results are doubtful; see the notes after them.", "structure": {"cell": {"a": 5.363, "c": 11.998}, "sites": [["Pb", "4a", 0.2442, 0.2441, 0], ["Te", "4a", 0.2497, 0.2562, 0.4913], ["O", "4a", 0.018, 0.6143, 0.3387], ["O", "4a", 0.0634, 0.8801, 0.9521], ["O", "4a", 0.1215, 0.4773, 0.5976]], "relaxed_in": "r²SCAN", "starting_structure": "a calculated one from the Materials Project", "slab": {"atoms": 100, "thickness_A": 20.0, "surface_cell": {"a": 5.36, "b": 16.09, "gamma": 90.0}}}, "values": {"mean_surface_energy_J_per_m2": null, "ionisation_energy_eV": null, "electron_affinity_eV": null}, "ground_state": {"method": "r²SCAN", "program": "dft", "energy_above_hull_meV_per_atom": 0, "magnetic_order": "none"}, "notes_on_the_results": {"notes": ["As cut, the slab has an electric field inside, from a polar cut or from charge that passes between its sides, and it wasn't relaxed. Another termination of this face needn't have one. Such a field tilts a slab's levels, and makes its energy depend on its thickness. So its figures are unreliable, and none is given as a value."], "on_the_method": {"known_error": "None applies, since it gives no value."}}, "run_times": {"this_property": ["The learned potential PET-OMat, first guess at the structure, which DFT may not use (20 atoms): 11 s on 4 vCPUs (AMD EPYC).", "The learned potential PET-OMat, screening and relaxations of candidate slabs, 6 runs: from 1.9 min (at most 128 atoms, 1 face) to 15 min (at most 128 atoms, 13 faces) on 16 vCPUs, summing to 33 min.", "r²SCAN relaxation in a fixed cell, 6 runs (6 k-points, cell with vacuum): from 26 s (40 atoms, 8 steps) to 3.4 min (100 atoms, 7 steps) on 16 vCPUs, summing to 9.2 min.", "r²SCAN single point, 20 runs: from 16 s (40 atoms, 8 k-points, cell with vacuum) to 8.7 min (100 atoms, 44 k-points, cell with vacuum) on 16 vCPUs, summing to 44 min.", "r²SCAN single point, 6 runs: from 21 s (20 atoms, 42 k-points) to 46 s (40 atoms, 6 k-points, cell with vacuum) on 4 vCPUs (AMD EPYC), summing to 2.8 min.", "r²SCAN single point (200 atoms, 30 k-points, cell with vacuum): 8.3 min on 32 vCPUs (AMD EPYC).", "r²SCAN single point with band energies, 3 runs (cell with vacuum): from 61 s (60 atoms, 8 k-points, bands at 18 k-points) to 2.6 min (100 atoms, 6 k-points, bands at 14 k-points) on 16 vCPUs, summing to 5.9 min.", "r²SCAN single point with band energies, 2 runs (20 atoms, bands at 1 k-point): 10 s (16 k-points) and 11 s (18 k-points) on 4 vCPUs (AMD EPYC).", "HSE06 single point with band energies (20 atoms, 16 k-points, bands at 3 k-points): 33 s on 16 vCPUs (AMD EPYC).", "HSE06 single point, 3 runs (cell with vacuum): from 83 s (40 atoms, 6 k-points) to 1.9 min (60 atoms, 4 k-points) on 16 vCPUs (AMD EPYC), summing to 5.0 min.", "Together these used 31 vCPU-hours.", "These runs were for 8 cuts of its faces together."]}}